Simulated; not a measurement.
{"formula": "KLi4NbO5", "space_group": "P-1", "property": "orbital make-up of the electronic states", "method": {"name": "r²SCAN, with Löwdin's projections of the states", "program": "our DFT code", "known_error": "In our tests on 61 crystals, our DFT code and VASP agreed within 0.05 eV on a centre and 1 point on a share nine times in ten, but another choice of orbitals often changes a share by 10 to 60% of itself, and typically moves a centre by 0.1 eV, or by 0.3 for an early metal's d and 0.7 for a metal's p."}, "notes": ["Our DFT code projects the states on free atoms' orbitals, made orthogonal by Löwdin's method, and our own script averages over energy, so counts and shares are approximate.", "A shell's centre is the mean energy of the middle 80% of its filled states, over all its element's atoms, and its marks are the means around their 10% and 90% points. Its count includes its share of the bonds, so a formally empty shell has one too.", "What a shell has below the lowest energy that is counted, as in the 2s bands of N, O and F, is left out, so its count can be short.", "Energies are from the valence-band top, and states are counted down to −12 eV, or −17 for K 3p. A shell may have gaps between its marks, so its centre is a mean and needn't be a level. Weight in a distant band can pull a mark far out, and the centre too.", "The shares of the highest filled and the lowest empty state are means over any states that are degenerate with them. Those within 0.3 eV can differ, since a flatter band nearby can outweigh that state.", "The rest of the states lies in shells that aren't named, such as most elements' outer s, or in no orbital, as between the atoms. Most metals' empty p shells aren't projected on, so their neighbours' counts and shares take in part of that weight.", "The remaining notes are on the crystal's structure and ground state.", "In a wide-gap oxide of Ti, V, Nb, Ta, Mo or W, the gap in r²SCAN is typically 0 to 15% below the measured edge of absorption, by our tests."], "values": {"filled_shells": {"K 3p": {"electrons_per_atom": 6.0, "centre_eV": -12.51, "lower_mark_eV": -12.9, "upper_mark_eV": -12.3}, "Nb 4d": {"electrons_per_atom": 2.6, "centre_eV": -3.26, "lower_mark_eV": -3.8, "upper_mark_eV": -2.3}, "O 2p": {"electrons_per_atom": 5.2, "centre_eV": -1.78, "lower_mark_eV": -3.5, "upper_mark_eV": -0.5}}, "shares_within_0.3_eV_of_the_valence_band_top_percent": {"O 2p": 98, "the rest": 2}, "shares_within_0.3_eV_of_the_conduction_band_bottom_percent": {"Nb 4d": 66, "O 2p": 22, "the rest": 13}, "shares_of_the_highest_filled_state_percent": {"O 2p": 98, "the rest": 2}, "shares_of_the_lowest_empty_state_percent": {"Nb 4d": 66, "O 2p": 18, "the rest": 16}}, "structure": {"cell": {"a": 5.774, "b": 5.886, "c": 8.212, "alpha": 88.22, "beta": 79.08, "gamma": 60.74}, "sites": [["K", "2i", 0.1139, 0.237, 0.0829], ["Li", "2i", 0.0952, 0.6107, 0.4159], ["Li", "2i", 0.1603, -0.0018, 0.3788], ["Li", "2i", 0.3859, 0.6637, 0.1142], ["Li", "2i", 0.4079, 0.3956, 0.602], ["Nb", "2i", 0.3558, 0.9396, 0.6988], ["O", "2i", 0.0221, 0.8158, 0.2257], ["O", "2i", 0.2408, 0.7562, 0.553], ["O", "2i", 0.2799, 0.2351, 0.4659], ["O", "2i", 0.424, 0.7125, 0.869], ["O", "2i", 0.474, 0.1649, 0.7785]], "relaxed_in": "r²SCAN", "starting_structure": "a calculated one from the Materials Project"}, "ground_state": {"method": "r²SCAN", "program": "our DFT code", "energy_above_hull_meV_per_atom": 0, "magnetic_order": "none"}, "notes_on_the_results": {"notes": ["The highest energy at which K 3p holds most of the states is −12.28 eV, and the next band begins 8.25 eV above that."]}, "run_times": {"this_property": ["Our DFT code, r²SCAN single point with density of states (22 atoms, 75 k-points, 847-point k-mesh for the density of states): 37 s on 16 vCPUs (AMD EPYC)."]}}